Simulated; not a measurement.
{"formula": "PtS2", "space_group": "P-3m1", "property": "Seebeck coefficient against doping and temperature", "of": {"carriers": "electrons"}, "method": {"name": "Boltzmann equation at a constant relaxation time, on HSE06's bands with spin–orbit coupling, as our own script fitted them to its levels and r²SCAN's", "program": "The DFT code and BoltzTraP2 26.3.1", "known_error": "In our tests on 16 doped crystals with gaps under 1 eV in r²SCAN, it missed 66 measured coefficients by 20 μV/K in the median, and nine in ten by under 70."}, "notes": ["Each mass is that of one parabolic band with as many electrons and the same conductivity or Seebeck coefficient.", "The values without an axis are for grains of all orientations side by side.", "While one sign of carrier conducts, the coefficient depends on how the relaxation time changes with energy, and not on its length. The second set of values has scattering in proportion to the density of states, which in doped crystals missed measurements by more, nearly always falling short, and sometimes had the wrong sign.", "Doping only moves the Fermi level in the static crystal's bands, which is crude at 10²¹ per cm³. Phonon drag and polarons are left out, and whether the crystal can be so doped or so heated isn't calculated."], "caution": "The crystal's structure or ground state is in some doubt; see the notes after the results.", "structure": {"cell": {"a": 3.552, "c": 5.127}, "sites": [["Pt", "1a", 0, 0, 0], ["S", "2d", "1/3", "2/3", 0.2391]], "relaxed_in": "r²SCAN+rVV10", "starting_structure": "a measured one from the Crystallography Open Database"}, "values": {"net_doping_per_cm3": [1e+18, 1e+19, 1e+20, 1e+21], "seebeck_coefficient_microvolt_per_K": {"300 K": [-538, -342, -171, -96], "600 K": [-689, -492, -304, -155], "900 K": [-756, -568, -373, -194]}, "seebeck_coefficient_with_scattering_by_density_of_states_microvolt_per_K": {"300 K": [-469, -273, -95, -21], "600 K": [-573, -376, -186, -66], "900 K": [-643, -455, -263, -113]}, "seebeck_coefficient_by_axis_microvolt_per_K": {"a": {"300 K": [-537, -342, -170, -96], "600 K": [-687, -490, -302, -155], "900 K": [-756, -567, -372, -194]}, "c": {"300 K": [-539, -343, -173, -97], "600 K": [-692, -495, -307, -157], "900 K": [-756, -571, -376, -196]}}, "conductivity_over_relaxation_time_1e18_per_ohm_m_s": {"300 K": [0.074, 0.74, 7.0, 55], "600 K": [0.062, 0.62, 6.0, 53], "900 K": [0.055, 0.54, 5.3, 50]}, "conductivity_over_relaxation_time_by_axis_1e18_per_ohm_m_s": {"a": {"300 K": [0.079, 0.78, 7.4, 58], "600 K": [0.065, 0.65, 6.3, 55], "900 K": [0.057, 0.57, 5.6, 52]}, "c": {"300 K": [0.065, 0.64, 6.1, 50], "600 K": [0.055, 0.55, 5.4, 48], "900 K": [0.05, 0.49, 4.8, 45]}}, "undoped_seebeck_coefficient_microvolt_per_K": {"600 K": -438, "900 K": -271}, "undoped_seebeck_coefficient_with_scattering_by_density_of_states_microvolt_per_K": {"600 K": -492, "900 K": -157}, "undoped_seebeck_coefficient_by_axis_microvolt_per_K": {"a": {"600 K": -582, "900 K": -331}, "c": {"600 K": -174, "900 K": -155}}, "undoped_conductivity_over_relaxation_time_1e18_per_ohm_m_s": {"600 K": 6e-05, "900 K": 0.0077}, "undoped_conductivity_over_relaxation_time_by_axis_1e18_per_ohm_m_s": {"a": {"600 K": 5.8e-05, "900 K": 0.0077}, "c": {"600 K": 6.4e-05, "900 K": 0.0079}}, "undoped_carriers_of_each_sign_per_cm3": {"600 K": 650000000000000.0, "900 K": 9e+16}, "fermi_level_above_the_conduction_band_bottom_eV": {"300 K": [-0.09, -0.03, 0.04, 0.17], "600 K": [-0.26, -0.14, -0.02, 0.14], "900 K": [-0.46, -0.28, -0.1, 0.1]}, "conductivity_mass_in_electron_masses": {"300 K": [0.38, 0.38, 0.4, 0.51], "600 K": [0.46, 0.46, 0.47, 0.53], "900 K": [0.52, 0.52, 0.53, 0.57]}, "seebeck_mass_in_electron_masses": {"300 K": [1.4, 1.4, 1.6, 3.4], "600 K": [2.3, 2.3, 2.4, 3.2], "900 K": [2.8, 2.8, 2.8, 3.1]}, "highest_power_factor_over_relaxation_time_1e10_W_per_m_K2_s": {"300 K": 51, "600 K": 130, "900 K": 190}, "doping_at_that_power_factor_per_cm3": {"300 K": 1e+21, "600 K": 1e+21, "900 K": 1e+21}, "seebeck_coefficient_at_that_power_factor_microvolt_per_K": {"300 K": -96, "600 K": -155, "900 K": -194}, "with_a_coefficient_of_at_least_100_microvolt_per_K": {"highest_power_factor_over_relaxation_time_1e10_W_per_m_K2_s": {"300 K": 49}, "doping_at_that_power_factor_per_cm3": {"300 K": 9e+20}, "seebeck_coefficient_at_that_power_factor_microvolt_per_K": {"300 K": -100}}, "gap_of_these_bands_eV": 1.29}, "ground_state": {"method": "r²SCAN+rVV10", "program": "dft", "energy_above_hull_meV_per_atom": 0, "magnetic_order": "none"}, "notes_on_the_results": {"notes": ["The bands are r²SCAN's, corrected by a fit to HSE06's own levels at 72 k-points. Near the edges the fit misses a point that is left out of it by about 5 meV, on average.", "The bands have a gap of 1.29 eV, against a gap of 0.86 eV in r²SCAN with spin–orbit coupling.", "Within 0.3 eV of their bottom, the conduction bands have minima at a point near k = (0, 0.28, 0.31) (6 valleys) and at K (2 valleys, 0.12 eV higher). Here k is in the reciprocal axes of the conventional cell. Valleys with a barrier of under 15 meV between them count as one. Where two bands cross, the interpolation can make the crossing look like a valley.", "The sums count the calculated bands' states within 1.2 eV of the band edges, with BoltzTraP2's limit on the Fermi function's argument (fd._FD_XMAX) set to 60. For the second set, our script finds the mean squared velocity at each energy in bins of 0.005 meV, on up to eight randomly shifted k-meshes.", "BoltzTraP2 interpolated the bands from 498 k-points that symmetry leaves distinct, and misses further points near the edges by about 1 meV. As a check, the sums were repeated with those further points in the interpolation, with other random shifts. That changes the given tables of Seebeck coefficients and conductivities by 1% or less, with a coefficient's size taken as at least 86 μV/K and at most 500.", "The undoped values hang on the gap, and the coefficient above all on the assumption that electrons and holes have the same relaxation time. At 600 and 900 K they hold only for a perfect crystal, since a real one's defects can outnumber so few carriers. At 300 K so few carriers cross the gap that they aren't given.", "The highest power factor is sought among the dopings of 10¹⁷ to 10²¹ per cm³ that give the coefficient the carriers' own sign, and leave the Fermi level within 0.5 eV of the gap. At 300, 600 and 900 K it is still rising at one of those limits. At 300 K its coefficient is under 100 μV/K in size, so the carriers' own conduction of heat would leave a poor thermoelectric.", "The remaining notes are on the crystal's structure and ground state.", "At its size, the gap in r²SCAN+rVV10 is typically 20 to 40% too narrow, by our tests, and can be under half the real one."]}, "run_times": {"this_property": ["r²SCAN single point, 2 runs (3 atoms): 2 s (240 k-points) and 7 s (864 k-points) on 4 vCPUs (Intel Xeon).", "r²SCAN single point with band energies, 3 runs (3 atoms, 450 k-points): from 4 s (bands at 47 k-points) to 11 s (bands at 232 k-points) on 4 vCPUs (Intel Xeon), summing to 21 s.", "r²SCAN+SOC single point with band energies, 5 runs (3 atoms, 384 k-points): from 6 s (bands at 20 k-points) to 19 s (bands at 98 k-points) on 4 vCPUs, summing to 68 s.", "r²SCAN+SOC single point with band energies (3 atoms, 384 k-points, bands at 292 k-points): 8 s on 16 vCPUs (AMD EPYC).", "Gaussian-process model of a hybrid's correction to the bands, 3 runs: 1 to 2 s each on 4 vCPUs (AMD EPYC), summing to 5 s.", "HSE06+SOC single point with band energies, 2 runs (3 atoms, 144 k-points, light settings): 1.9 min (bands at 20 k-points) and 2.0 min (bands at 28 k-points) on 16 vCPUs (AMD EPYC).", "BoltzTraP2, band interpolation and Boltzmann transport, 2 runs (3 atoms, 4 bands): 19 s (538 irreducible k-points) and 26 s (498 irreducible k-points) on 4 vCPUs (AMD EPYC).", "BoltzTraP2, band interpolation and search for valleys (3 atoms, 4 bands, 498 irreducible k-points): 10 s on 4 vCPUs (AMD EPYC).", "Together these used 76 vCPU-minutes."]}}